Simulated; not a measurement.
{"formula": "Rh4Zn3As", "space_group": "P4/mmm", "property": "relaxed structure and formation energy", "method": {"name": "r²SCAN", "program": "dft", "known_error": "On alloys and other crystals with few anions or none in our tests, it missed measured formation enthalpies by 0.05 eV per atom and volumes by 1.5% on average. Its competing phases and elements may have used any of our builds. Put on one zero, their energies agreed within 0.13 meV per atom in nine of ten, but about one magnetic run in fifty ended in another state."}, "notes": ["A learned potential took the relaxation's first steps, and DFT finished it. No distortion of lower symmetry was looked for, except any that an order of spins or orbitals brings, so the crystal may be unstable against one.", "The hull is built from a list of measured and predicted phases of these elements, in the same method. Most of those were relaxed by a learned potential and then loosely by DFT, which in a few left the potential's cell as it was.", "In our tests the cohesive energies of 22 transition metals missed by 0.4 eV per atom on average, and a compound carries its elements' errors in proportion.", "The states at the Fermi level are averaged over about 0.1 eV.", "A label such as Zn1 counts that element's sites, in the structure's order.", "The formation energy is relative to fcc Rh, hcp Zn and black As (not its usual form).", "Our list of phases has no other structure of this formula, so none was compared."], "values": {"formation_energy_eV_per_atom": -0.478, "energy_above_hull_meV_per_atom": 33, "cohesive_energy_eV_per_atom": 4.11, "band_gap_eV": 0.0, "states_at_fermi_level_per_eV_per_atom": 0.25, "unenhanced_sommerfeld_coefficient_mJ_per_K2_per_mol_of_atoms": 0.6, "density_g_per_cm3": 10.56, "volume_Å3_per_atom": 13.42, "magnetic_order": "none", "dimensions_of_bonding": 3, "is_polar": false, "nearest_neighbours_Å": {"Rh–As": 2.56, "Rh–Zn": 2.56}, "neighbours": {"Rh": "6 Zn (2 at 2.56 and 4 at 2.62 Å), 2 As at 2.56 Å and 6 Rh (1 at 2.90, 4 at 2.99 and 1 at 3.09 Å)", "Zn1": "8 Rh at 2.62 Å and 6 Zn (4 at 2.99 and 2 at 3.00 Å)", "Zn2": "8 Rh at 2.56 Å, 4 As at 2.99 Å and 2 Zn at 3.00 Å", "Zn3": "8 Rh at 2.62 Å, 4 Zn at 2.99 Å and 2 As at 3.00 Å", "As": "8 Rh at 2.56 Å and 6 Zn (4 at 2.99 and 2 at 3.00 Å) [AsRh₈ cube]"}, "lowest_mixture_of_other_formulas": [{"formula": "Rh6Zn5As", "space_group": "Immm", "share_of_atoms": 0.9, "formation_energy_eV_per_atom": -0.507, "structure_is_from": "Alexandria"}, {"formula": "RhAs2", "space_group": "P2_1/c", "share_of_atoms": 0.05, "formation_energy_eV_per_atom": -0.568, "structure_is_from": "the Materials Project"}, {"formula": "Rh2As", "space_group": "Fm-3m", "share_of_atoms": 0.05, "formation_energy_eV_per_atom": -0.525, "structure_is_from": "the Materials Project"}], "energy_above_that_mixture_meV_per_atom": 33}, "structure": {"cell": {"a": 4.233, "c": 5.99}, "sites": [["Rh", "4i", 0, 0.5, 0.2583], ["Zn", "1a", 0, 0, 0], ["Zn", "1b", 0, 0, 0.5], ["Zn", "1c", 0.5, 0.5, 0], ["As", "1d", 0.5, 0.5, 0.5]], "relaxed_in": "r²SCAN", "before_relaxation": {"source": "a calculated one from the Alexandria database", "space_group": "P4/mmm", "cell": {"a": 4.28, "c": 6.076}, "sites": [["Rh", "4i", 0, 0.5, 0.2584], ["Zn", "1a", 0, 0, 0], ["Zn", "1b", 0, 0, 0.5], ["Zn", "1c", 0.5, 0.5, 0], ["As", "1d", 0.5, 0.5, 0.5]]}}, "notes_on_the_results": {"notes": ["Through its 4 As, Zn2 shares edges with 4 Zn, and corners with 12 Zn (Zn–As–Zn 90 to 180°). Through its 2 As, Zn3 shares corners with 10 Zn (Zn–As–Zn 90 to 180°). That count leaves out Rh.", "The relaxed crystal is itself among the listed phases, one from Alexandria.", "No lower state came from starting with parallel spins."]}, "run_times": {"relaxation_and_ground_state": ["The learned potential PET-MAD, first guess at the structure, which DFT may not use (8 atoms): 12 s on 4 vCPUs (AMD EPYC).", "r²SCAN single point, 5 runs (8 atoms): from 8 s (294 k-points, light settings) to 15 s (810 k-points) on 4 vCPUs (AMD EPYC), summing to 58 s.", "r²SCAN relaxation (8 atoms, 384 k-points, 5 steps): 17 s on 4 vCPUs (AMD EPYC).", "r²SCAN single point with band energies (8 atoms, 392 k-points, bands at 207 k-points): 16 s on 4 vCPUs (AMD EPYC).", "Together these used 6.9 vCPU-minutes."]}}